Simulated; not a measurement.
{"formula": "DyMoO4Cl", "space_group": "C2/m", "property": "point defect", "of": {"defect": "Mo on Dy's site"}, "method": {"name": "HSE06 supercell at one k-point, with the atoms held where r²SCAN left them after a search in PBEsol, and corrected for its size", "program": "VASP 6.6.1, with our DFT code for the band gap and the permittivities, and pydefect 0.10.1 for the correction"}, "notes": ["Charges from +3 to −3 were calculated, in a supercell of 56 atoms whose images lie 9.9 Å apart. There, at one mean-value k-point, away from Γ, VASP relaxed 29 defect structures with PBEsol, and then, with r²SCAN, the best at each charge that the defect held. A relaxation stops, often at its first step in the second functional, once it is predicted to gain under 4 meV more in the first or 8 meV in the second, and that gain is counted. One that runs out of steps may have up to 50 meV left. The size correction (after Kumagai and Oba) uses a static permittivity of 8.2 to 9.9 by axis.", "Each charge's spin was chosen at a k-point that splits degenerate levels, and in PBEsol unless another came close there, so a higher one may be the true one. Only the nearest neighbours are listed, so longer bonds may be left out.", "In such a compound of Mo, HSE06's gap may be too wide as well as too narrow, and the levels' depths err with it.", "The remaining notes are on the crystal's structure and ground state.", "Dy is calculated as trivalent, with its 4f electrons held in the core, so their moment and levels are left out. Its PAW file is pslibrary's, regenerated with an added f projector that was set by agreement with VASP.", "The gap in r²SCAN is usually too narrow, but the 4f levels that are left out, above all Pr's and Tb's, can really lie inside a wide gap, and make the real one narrower still."], "caution": "Some of these results are doubtful; see the notes after them.", "structure": {"cell": {"a": 10.223, "b": 7.224, "c": 6.82, "beta": 107.25}, "sites": [["Dy", "4i", 0.2229, 0, 0.1105], ["Mo", "4i", 0.3625, 0, 0.7315], ["O", "4i", 0.2953, 0, 0.4654], ["O", "4i", 0.4584, 0, 0.2007], ["O", "8j", 0.1997, 0.3106, 0.1529], ["Cl", "4i", 0.0092, 0, 0.7636]], "relaxed_in": "r²SCAN", "starting_structure": "a calculated one from the Materials Project"}, "values": {"host_band_gap_eV": 3.8, "stable_charges": null, "transition_levels": [{"charges": "+3/+2", "above_valence_band_eV": null, "below_conduction_band_eV": null}, {"charges": "+2/+1", "above_valence_band_eV": null, "below_conduction_band_eV": null}, {"charges": "+1/0", "above_valence_band_eV": null, "below_conduction_band_eV": null}, {"charges": "0/-2", "above_valence_band_eV": null, "below_conduction_band_eV": null}]}, "ground_state": {"method": "r²SCAN", "program": "our DFT code", "energy_above_hull_meV_per_atom": 0, "magnetic_order_without_4f_moments": "none"}, "notes_on_the_results": {"notes": ["VASP then ran HSE06 on six of the defect's structures and on the perfect cell, with the atoms held. Those are the states that were stable in r²SCAN or might become so, with any other spin that lay lowest in PBEsol but that neither of the two could hold, and the hybrid hasn't tested any other charge. The valence-band top is the perfect cell's highest level, moved by r²SCAN's step from its k-point to the true top, and the gap of 3.8 eV is HSE06's by our DFT code. The 4f electrons of Dy are held in the core, so any band edge, level or trapping that they would bring is left out.", "As the Fermi level rises through the gap, the defect's charge seems to go from +3 to +2, then +1, then 0, then −2. (+3/+2) isn't settled, and came out 0.35 eV above the valence-band top and 3.45 eV below the conduction-band bottom. (+2/+1) isn't settled, and came out 1.20 eV above the valence-band top and 2.60 eV below the conduction-band bottom. (+1/0) isn't settled, and came out 1.66 eV above the valence-band top and 2.15 eV below the conduction-band bottom. (0/−2) isn't settled, and came out 3.61 eV above the valence-band top and 0.19 eV below the conduction-band bottom. It takes more than one electron at once (negative U), and there the charge −1 lies 0.32 eV higher.", "Counting from the valence-band top, the study from r²SCAN's energies, in the same gap, has (+3/+2) at 0.58 eV; (+2/+1) at 1.34 eV; (+1/0) at 1.72 eV.", "At a charge of +3, it has 4 O at 1.77 to 1.93 Å and 2 Cl at 2.36 to 2.53 Å, where Dy had 6 O at 2.28 to 2.56 Å and 2 Cl at 2.70 to 2.75 Å (of which 2 O are now 3.22 to 3.32 Å away), and lies 0.4 Å off the site, and one Cl atom has moved 0.9 Å towards the defect's site. At a charge of +2, with one unpaired electron and 82% of the atoms' spin on one Mo, it has 4 O at 1.78 to 2.01 Å and 2 Cl at 2.40 to 2.54 Å, where Dy had 6 O at 2.28 to 2.56 Å and 2 Cl at 2.70 to 2.75 Å (of which 2 O are now 3.12 to 3.22 Å away), and lies 0.4 Å off the site, and one Cl atom has moved 0.9 Å towards the defect's site. At a charge of +1, with two unpaired electrons and 86% of the atoms' spin on one Mo, it has 4 O at 1.96 to 2.07 Å and 2 Cl at 2.41 to 2.52 Å, where Dy had 6 O at 2.28 to 2.56 Å and 2 Cl at 2.70 to 2.75 Å (of which 2 O are now 3.07 to 3.15 Å away), and lies 0.3 Å off the site. At a charge of 0, with three unpaired electrons and 85% of the atoms' spin on one Mo, it has 4 O at 2.02 to 2.19 Å and 2 Cl at 2.47 to 2.52 Å, where Dy had 6 O at 2.28 to 2.56 Å and 2 Cl at 2.70 to 2.75 Å (of which 2 O are now 3.23 Å away), and lies 0.4 Å off the site. At a charge of −2, with one unpaired electron and 57% of the atoms' spin on one Mo, it has 4 O at 1.99 to 2.13 Å and 2 Cl at 2.47 to 2.55 Å, where Dy had 6 O at 2.28 to 2.56 Å and 2 Cl at 2.70 to 2.75 Å (of which 2 O are now 3.25 to 3.30 Å away), and lies 0.4 Å off the site.", "At a charge of +3, HSE06 leaves a force of 1.5 eV/Å, net of any in the perfect cell, on an atom, so that state might gain up to some tenths of an eV by relaxing.", "Where Mo has a partly filled d or f shell, its levels are less sure, since its structures and spins come from semilocal functionals, and a hybrid too can misplace such a shell. At a charge of −2 the host's own atoms have taken moments in the hybrid, which the runs without spin lack. That can make it far too stable, so these levels and energies can't be trusted. That near the conduction-band bottom, and at so high a charge, (0/−2) may not lie in the gap at all, given the error of the correction for the cell's size."], "on_the_method": {"known_error": "This sort of defect wasn't checked systematically, but donors' levels deeper than 0.1 eV were 0.3 eV from measured ones on average, and anion vacancies' 0.5 eV."}}, "run_times": {"this_property": ["Our DFT code, r²SCAN single point (14 atoms, 48 k-points): 18 s on 4 vCPUs (Intel Xeon).", "Our DFT code, HSE06 single point with band energies (14 atoms, 48 k-points, bands at 5 k-points): 2.0 min on 16 vCPUs (Intel Xeon).", "Our DFT code, r²SCAN single point with band energies (14 atoms, 84 k-points, bands at 4 k-points): 22 s on 4 vCPUs (Intel Xeon).", "Our DFT code, r²SCAN DFPT Γ-point phonons, permittivity and Born charges with their ground state (14 atoms, 48 k-points): 9.4 min on 16 vCPUs (Intel Xeon).", "pydefect, finite-size charge corrections, 37 runs: 2 to 4 s each on 4 vCPUs, summing to 87 s.", "Its runs, timed or not, include those on the perfect crystal, and the semilocal search for the defect's structures."]}}